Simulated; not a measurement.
{"formula": "Al4B6O15", "space_group": "R3", "property": "point defect", "of": {"defect": "Al vacancy", "site": ["Al", "3a", 0, 0, 0]}, "method": {"name": "r²SCAN supercell at one k-point, searched from several starting structures in PBEsol, corrected for its size, and set against HSE06's band edges", "program": "VASP 6.6.1, with our DFT code for the band edges and the permittivity, and pydefect 0.10.1 for the correction", "known_error": "This sort of defect wasn't checked systematically, but donors' levels deeper than 0.1 eV were 0.4 eV from measured ones on average, and anion vacancies' 0.6 eV; formation energies were 0.5 eV off for Schottky and Frenkel pairs, nearly all in halides, and a like calculation of neutral oxygen vacancies was 0.8 eV off."}, "notes": ["At a charge of −1 or above, the vacancy's holes can bond the anions around it in many ways. So further starting structures brought those anions together, or moved one towards the empty site. The most promising new structures, if any, were also relaxed in r²SCAN, and count where it finds them clearly lower. A still lower one isn't ruled out.", "Each charge's spin was chosen at a k-point that splits degenerate levels, and in PBEsol unless another came close there, so a higher one may be the true one. Only the nearest neighbours are listed, so longer bonds may be left out.", "The remaining notes are on the crystal's structure and ground state.", "The gap in r²SCAN is typically 20 to 30% too narrow, by our tests."], "caution": "Some of these results are doubtful; see the notes after them.", "values": {"stable_charges": null, "transition_levels": null, "formation_energy_with_fermi_level_at_valence_band_top_eV": null, "formation_energy_with_fermi_level_in_mid_gap_eV": null}, "structure": {"cell": {"a": 11.44, "c": 6.48}, "sites": [["Al", "3a", 0, 0, 0], ["Al", "9b", 0.0243, 0.7675, 0.0578], ["B", "9b", 0.185, 0.0422, 0.3136], ["B", "9b", 0.1968, 0.1356, 0.6579], ["O", "9b", 0.0578, 0.155, 0.1805], ["O", "9b", 0.0702, 0.6844, 0.2594], ["O", "9b", 0.1549, 0.1176, 0.8594], ["O", "9b", 0.1622, 0.0274, 0.5254], ["O", "9b", 0.1748, 0.7979, 0.8999]], "relaxed_in": "r²SCAN", "starting_structure": "a calculated one from the Materials Project"}, "ground_state": {"method": "r²SCAN", "program": "our DFT code", "energy_above_hull_meV_per_atom": 0, "magnetic_order": "none"}, "notes_on_the_results": {"notes": ["Charges from +3 to −3 were calculated, in a supercell of 100 atoms whose images lie 10.9 Å apart. There, at one mean-value k-point, away from Γ, VASP relaxed 56 defect structures with PBEsol, and then, with r²SCAN, the best at each charge that the defect held. A relaxation stops, often at its first step in the second functional, once it is predicted to gain under 4 meV more in the first or 8 meV in the second, and that gain is counted. One that runs out of steps may have up to 50 meV left. The size correction (after Kumagai and Oba) uses a static permittivity of 5.2 to 6.0 by axis. Of two sites it is on the one that is lowest at a charge of −3, by 0.58 eV in PBEsol. Its other charges were started only there, and on another site its levels may differ.", "The band edges are HSE06's, by our DFT code, 7.8 eV apart. Aligned by the mean electrostatic potential, HSE06's valence-band top lies 0.90 eV below r²SCAN's, and its conduction-band bottom 0.27 eV above r²SCAN's, whose gap is 6.59 eV with the supercell's settings. Unless it is said below, a deep level stays put while those edges move, so its depth changes by that edge's shift.", "The defect's levels aren't settled, since at a charge of +2 a run didn't finish or didn't settle.", "The study goes on without counting those runs of the defect, so none of the numbers below is settled. That leaves no calculated state at a charge of +2, though one there may be stable. It may lie far lower, so any formation energy below may be far too high, and any charge beyond those that were calculated is a guess. As the Fermi level rises through the gap, the defect's charge goes from +1 to 0, then −2, then −3. (+1/0) lies 0.89 eV above the valence-band top and 6.87 eV below the conduction-band bottom. (0/−2) isn't settled: it comes out 1.63 eV above the valence-band top and 6.13 eV below the conduction-band bottom, but would move towards the trapped hole's level by as much as that one is too deep, divided by its change of charge. The crossing (0/−3) doesn't depend on that, and lies 2.37 eV above the valence-band top. (−2/−3) lies 3.85 eV above the valence-band top and 3.91 eV below the conduction-band bottom: its hole traps itself on a single O (one with 1 Al and 1 B neighbours). That comes from the closed shell's own orbital, counted from the band edge, which avoids the self-interaction that spreads such a carrier. This level moves with that edge, so HSE06's shift is no part of its depth.", "At a charge of −3, its 6 nearest O (at first 1.84 to 1.94 Å away) move by 0.1 to 0.4 Å outwards. At a charge of 0, with three unpaired electrons, its 6 nearest O (at first 1.84 to 1.94 Å away) move about 0.2 Å outwards. At a charge of +1, one O atom nearby moves 2.6 Å, into the empty site, and then has 1 O at 1.41 Å. At a charge of −2 the defect has the trapped hole. 74% of its orbital is on one O, with 15% on another O nearby. The first O's bond to B, of 1.31 Å, lengthens by 0.06 Å, and its bond to Al, of 1.78 Å, lengthens by 0.14 Å. The angle between those two bonds opens from 129° to 137°.", "Formation energy, not settled: 2.38 eV with the Fermi level in mid-gap (6.02 eV at the valence-band top and −9.26 eV at the conduction-band bottom), under the conditions of growth that favour the defect most, with a chemical potential, counted from the element at 0 K, of −6.81 eV for Al, in equilibrium with O₂ gas at 1000 K and 1 bar and solid B₂O₃ from the Materials Project. Under the conditions that favour it least, it costs 4.69 eV more. Where the energy is below zero, the defect would form until it had moved the Fermi level.", "At a charge of −2 the defect can capture an electron from the conduction-band bottom, which frees 3.91 eV. Its luminescence isn't settled, since its levels aren't, so these numbers are only for information. The atoms then move, by 1.6 amu^½ Å in mass-weighted distance, and give 1.54 eV to phonons, so the emission peaks at 2.38 eV. Of that relaxation, 0.45 eV is the correction for the cell's size, mostly for the ions' polarisation beyond it. The motion and its forces are only those within the cell. By the forces that set off that motion, the phonons' mean energy is 111 meV, and so the Huang–Rhys factor is 14. That makes the band 0.97 eV wide at half its height in the cold, and 0.99 eV at 300 K. The two states' parabolas cross 0.92 eV up, which is the classical barrier to capture without light. Any error in HSE06's gap passes into these energies."]}, "run_times": {"this_property": ["Our DFT code, r²SCAN single point (25 atoms, 54 k-points): 15 s on 4 vCPUs (AMD EPYC).", "Our DFT code, HSE06 single point (25 atoms, 3×3×3 k-mesh): 25 s on 16 vCPUs (AMD EPYC).", "Our DFT code, r²SCAN single point with band energies (25 atoms, 80 k-points, bands at 4 k-points): 16 s on 4 vCPUs (AMD EPYC).", "Our DFT code, r²SCAN DFPT Γ-point phonons, permittivity and Born charges with their ground state (25 atoms, 54 k-points, further k-points of its own for the field's response): 46 s on 16 vCPUs (AMD EPYC).", "pydefect, finite-size charge corrections, 70 runs: 2 to 5 s each on 4 vCPUs, summing to 2.9 min.", "Its runs, timed or not, include those on the perfect crystal, and any on an element, but not those behind its hull of competing phases."]}}